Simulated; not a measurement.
{"material": "amorphous Zr₃₆Y₃₃Cu₃₁", "family": "amorphous metals", "design": {"base": "Zr", "second": "Y", "second_percent": 33, "third": "Cu", "third_percent": 31, "fourth": null, "fourth_percent": 0}, "nominal_atomic_percent": {"Cu": 31.0, "Y": 33.0, "Zr": 36.0}, "method": "One cell of this glass, which learned potentials quenched from the melt and DFT then relaxed. One cell's values scatter about the glass's. So fast a quench leaves more disorder than a real glass has, and the composition may really crystallise or unmix. VASP then calculated the cells in r²SCAN at one k-point, without spin. A cell counts as relaxed if no force is over 0.15 eV/Å. For the moduli, our DFT code relaxed the atoms of this cell further, to a tolerance of 0.01 eV/Å, in r²SCAN at one k-point, at VASP's volume and with spin treated as in VASP. Atoms moved by up to 1.29 Å, so the moduli are of a slightly different structure from the other values'. Our DFT code then relaxed the atoms again under each of six strains, at ±1%. A cell gives no moduli if an atom then moves by over 0.15 Å. One k-point is coarse for a metal, so a finer mesh could move the moduli either way. The moduli are Voigt's averages, an upper bound. Neighbours are counted within the mean of their solid-angle shells, and their means are over the atoms. The mean bond length averages each kind of bond's median. The formation energy is from the elements' crystals and molecules, whose runs had their own cutoff and k-meshes, with no correction.", "check_against_measurements": {"summary": "Against measurements on amorphous metals, this method's mean error, and its root-mean-square error in a change, were: density 3% high and 9% (31 cases); Young's modulus 9% low and 17% (58 cases, and 2 with no value). Over amorphous materials of all sorts, they were 1% high and 2% for 50 bond lengths, and 1% high and 13% for 53 coordination numbers. No formation energy or thermal conductivity was compared. Magnetisations were compared almost only for alloys rich in Fe, Co and Ni. The spins start parallel, so a dilute alloy can keep a moment here and really be no ferromagnet, as Co₄₅Y₅₅ did, with 0.12 T. Moduli for which DFT relaxed the atoms under strain, as here, weren't compared with measurements. In those that were, a learned potential proposed how the atoms shift, which relaxes them less fully, and so gives stiffer values. So this record's method is probably further below measured moduli, on average, than that comparison shows.", "properties": {"density": {"bar": "missed, with an error in a change of 9%, against a bar of 5.5% and 80% for predicting no change", "least_change_taken_as_resolved": "10%"}, "Young's modulus": {"bar": "unchecked", "least_change_taken_as_resolved": "22%"}}}, "atoms_in_the_cell": {"Cu": 31, "Y": 33, "Zr": 36}, "density_g_per_cm3": 6.013, "youngs_modulus_gpa": 40.681, "mean_coordination": 12.0, "mean_bond_length_angstrom": 3.156, "formation_energy_ev_per_atom": 0.009, "bulk_modulus_gpa": 69.18, "shear_modulus_gpa": 14.508, "failures": [], "structure_from_the_learned_potential": {"cubic_cell_side_angstrom": 13.178, "positions_angstrom": {"Cu": [[6.631, 12.102, 5.873], [8.781, 13.055, 4.959], [11.703, 8.994, 5.428], [2.611, 6.656, 2.765], [0.711, 12.459, 4.832], [5.501, 1.18, 10.683], [11.189, 4.558, 7.133], [9.92, 11.574, 8.997], [7.341, 4.724, 5.199], [9.554, 8.312, 6.224], [12.282, 12.492, 0.846], [12.661, 0.949, 6.218], [9.701, 6.458, 7.953], [10.773, 2.082, 7.445], [1.529, 12.845, 2.389], [8.039, 7.564, 12.882], [1.43, 1.557, 4.11], [0.596, 5.261, 6.833], [5.816, 8.357, 3.844], [10.127, 8.888, 3.55], [5.743, 4.38, 1.081], [9.024, 1.165, 2.671], [2.137, 13.042, 10.21], [4.057, 9.845, 0.085], [12.513, 5.59, 9.041], [5.669, 10.887, 3.721], [5.961, 2.345, 8.434], [11.974, 6.889, 6.768], [11.983, 13.075, 8.455], [3.125, 6.263, 11.404], [7.893, 12.512, 1.149]], "Y": [[11.05, 8.982, 8.534], [4.866, 9.637, 6.262], [5.053, 12.821, 8.095], [2.933, 6.689, 5.999], [11.882, 0.631, 3.339], [6.973, 9.907, 1.204], [1.411, 11.432, 12.986], [7.7, 9.936, 8.222], [10.087, 0.975, 0.149], [7.931, 7.02, 2.683], [1.123, 10.05, 6.207], [5.801, 9.222, 10.974], [8.398, 0.453, 7.7], [7.84, 12.294, 11.259], [3.322, 9.379, 2.91], [0.009, 7.025, 4.115], [10.906, 7.299, 1.11], [6.583, 1.72, 0.226], [7.616, 6.34, 9.85], [5.041, 7.091, 0.426], [8.54, 4.725, 12.926], [10.992, 11.675, 6.162], [5.072, 5.526, 3.787], [4.166, 2.265, 2.663], [9.94, 5.826, 4.902], [12.799, 10.371, 2.854], [0.05, 2.667, 8.684], [4.489, 12.315, 1.306], [1.009, 7.829, 8.725], [12.593, 3.518, 4.993], [2.787, 2.817, 6.301], [3.565, 12.701, 4.733], [4.998, 4.206, 11.169]], "Zr": [[0.849, 2.134, 1.273], [5.2, 4.735, 7.51], [9.543, 11.51, 3.019], [3.276, 1.406, 12.545], [6.646, 0.218, 3.456], [3.322, 2.078, 9.334], [9.518, 2.44, 5.008], [0.323, 11.12, 9.592], [7.03, 7.063, 6.434], [9.32, 9.189, 11.301], [2.467, 4.981, 8.96], [7.867, 9.859, 4.924], [0.012, 5.109, 1.402], [8.256, 3.898, 7.489], [10.705, 6.616, 11.052], [6.319, 2.218, 5.698], [2.538, 8.811, 11.363], [1.605, 13.007, 7.497], [10.221, 4.214, 9.633], [7.761, 2.546, 10.376], [10.297, 10.553, 0.532], [10.628, 3.683, 2.26], [11.193, 11.703, 11.247], [12.45, 9.033, 11.823], [4.242, 11.988, 11.277], [4.389, 7.334, 8.937], [3.135, 10.372, 8.92], [1.271, 7.896, 0.827], [2.896, 4.714, 0.706], [1.554, 3.396, 11.55], [10.433, 1.244, 10.163], [0.02, 0.815, 11.61], [7.611, 3.526, 2.895], [1.98, 4.291, 3.536], [11.742, 3.639, 12.209], [0.487, 6.186, 11.606]]}}, "structure_relaxed_by_dft": {"cubic_cell_side_angstrom": 13.126, "positions_angstrom": {"Cu": [[6.608, 12.075, 5.756], [8.927, 12.846, 4.79], [12.099, 8.739, 6.322], [2.684, 6.623, 2.635], [0.903, 12.426, 4.574], [5.366, 1.176, 10.625], [10.953, 4.186, 7.267], [9.979, 11.377, 8.813], [7.369, 4.65, 5.281], [9.607, 8.193, 6.507], [12.582, 0.163, 0.495], [12.822, 0.812, 5.99], [9.438, 6.163, 7.883], [10.797, 1.648, 6.911], [1.572, 13.051, 2.21], [7.713, 7.393, 12.94], [1.343, 1.624, 4.055], [0.685, 5.203, 6.639], [5.751, 8.224, 3.94], [10.578, 8.869, 4.348], [5.602, 4.249, 1.005], [8.971, 1.208, 2.415], [2.279, 12.757, 10.03], [3.733, 9.738, 0.095], [12.447, 5.459, 9.099], [5.754, 10.777, 3.709], [5.865, 2.363, 8.394], [11.768, 6.433, 6.917], [12.056, 13.025, 8.277], [3.201, 6.446, 11.323], [8.155, 12.413, 1.013]], "Y": [[10.787, 8.539, 9.001], [4.98, 9.604, 6.277], [5.107, 12.799, 8.085], [3.048, 6.761, 5.876], [11.59, 0.455, 3.271], [6.785, 9.945, 1.21], [1.272, 11.443, 12.769], [7.597, 9.846, 8.374], [9.974, 1.255, 12.929], [7.863, 7.102, 2.811], [1.423, 10.124, 6.106], [5.573, 9.098, 11.105], [8.363, 0.215, 7.522], [7.825, 12.165, 11.178], [3.376, 9.293, 2.994], [0.05, 7.128, 4.228], [10.777, 7.997, 1.531], [6.408, 1.542, 0.214], [7.525, 6.409, 9.984], [4.928, 6.996, 0.58], [8.381, 4.657, 13.059], [11.093, 11.336, 6.127], [5.073, 5.401, 3.771], [4.0, 2.311, 2.585], [9.937, 5.753, 4.919], [12.924, 10.439, 2.877], [0.024, 2.733, 8.396], [4.274, 12.211, 1.335], [0.898, 7.784, 8.337], [12.445, 3.474, 4.922], [2.841, 2.841, 6.182], [3.748, 12.665, 4.741], [4.936, 4.203, 11.108]], "Zr": [[0.662, 2.393, 1.355], [5.221, 4.745, 7.496], [9.418, 10.978, 2.98], [3.052, 1.402, 12.539], [6.741, 0.118, 3.347], [3.18, 2.077, 9.318], [9.315, 2.39, 4.869], [0.253, 10.967, 9.349], [7.025, 7.001, 6.471], [9.19, 9.186, 11.94], [2.457, 5.016, 8.817], [7.932, 9.773, 5.071], [12.89, 5.462, 1.248], [8.39, 3.559, 7.654], [10.566, 6.547, 11.644], [6.286, 2.194, 5.64], [2.185, 8.904, 11.063], [1.7, 12.957, 7.411], [10.06, 4.392, 9.983], [7.671, 2.293, 10.35], [10.807, 11.236, 0.552], [10.609, 3.686, 2.187], [11.161, 11.814, 11.037], [12.321, 9.034, 11.903], [4.296, 12.021, 11.307], [4.361, 7.3, 8.859], [3.219, 10.349, 8.866], [1.371, 7.997, 0.741], [2.617, 4.733, 0.565], [1.519, 3.515, 11.299], [10.411, 1.439, 9.685], [0.179, 0.913, 11.076], [7.556, 3.525, 2.849], [1.76, 4.406, 3.451], [11.829, 3.676, 12.233], [0.537, 6.27, 11.367]]}}, "run_times": ["tight r²SCAN relaxation in our DFT code, 6 runs (100 atoms): 77 to 348 s each on 16 vCPUs (AMD EPYC, Intel Xeon).", "r²SCAN relaxations in our DFT code at a strain of each sign, 20 runs (100 atoms): 98 to 368 s each on 16 vCPUs (AMD EPYC, Intel Xeon)."]}